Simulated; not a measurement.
{"material": "amorphous In₀.₇Hf₀.₃O₁.₆₅ on 4H-SiC", "family": "amorphous insulators on GaN and silicon carbide", "design": {"channel": "4H-SiC", "host": "In", "guest": "Hf", "share": 0.3, "nitrogen": 0}, "what": "one cell of amorphous In₀.₇Hf₀.₃O₁.₆₅", "formula": "Hf12In28O66", "method": "Quenched from the melt with the learned potential PET-MAD, which also gave the vibrations, and relaxed with its cell in r²SCAN (our DFT code). The gap with vibrations is from one snapshot, so its difference from the gap at rest is noisy. A gap is at Γ. It passes over one filled level for every 20 anions, and up to as many empty ones that are spread over fewer than ten atoms. The optical permittivity is from r²SCAN in VASP.", "check_against_measurements": {"summary": "Barriers for holes were compared with 18 photoemission values from three groups, mostly of simple oxides on GaN. A change of insulator within one group's values was 0.63 eV off, against 1.03 eV for predicting no change, but among the metal oxides alone it was hardly better than predicting no change. Barriers for electrons failed the same check (1.6 eV off, no better than no change), and oxynitrides, the interface's own dipole and the other properties are unchecked.", "properties": {"barrier for holes": {"bar": "missed, with an error in a change of 0.63 eV, where 0.5 was allowed and predicting no change gives 1.03", "least_change_taken_as_resolved": "0.65 eV"}}, "failed": {"barrier for electrons": "an error in a change of 1.63 eV, against a bar of 0.50 and 1.60 for predicting no change"}}, "known_limit": "Against 12 measured cases on GaN and SiC, ten of this method's conduction edges were within about 0.8 eV, as often high as low. MgO's was about 3 eV too low, and that of an oxide of Al and Ti 1.5 eV too high. So a change in the barrier for electrons between insulators was no better than predicting none.", "caveats": ["By our own rule, a cell is partly crystallised if its cations' strongest Bragg peak is over half a perfect crystal's. Glassy ones have 0.15 to 0.4 of it, and some lie between.", "The hybrid's gaps of these glasses can miss those of real films by about 2 eV either way. Silica's is 9.9 eV against a measured 8.9 (Afanas'ev and Stesmans, 2000), and MgO's barriers on GaN are 2.3 eV for holes and 0.1 for electrons, against a measured 1.2 and 2.8 (Supardan and colleagues, 2019)."], "quench_ps": 14.1, "partly_crystallised": false, "density_g_cm3": 7.664, "optical_permittivity_zz": 4.259, "gap_ev": {"r2scan": 2.114, "hse06": 3.094, "dielectric_dependent_pbe0": 3.687, "dielectric_dependent_pbe0_with_vibrations": 3.529}, "cations": {"Hf": {"anions_around": 6.25, "median_bond_angstrom": 2.11}, "In": {"anions_around": 5.679, "median_bond_angstrom": 2.174}}, "largest_force_left_ev_angstrom": 0.049, "structure_from_learned_potential": {"lattice_angstrom": [[11.171, 0.0, 0.0], [0.0, 11.171, 0.0], [0.0, 0.0, 11.171]], "sites_fractional": [["Hf", 0.6093, 0.0879, 0.6131], ["O", 0.6265, 0.959, 0.1973], ["O", 0.9852, 0.1115, 0.803], ["Hf", 0.0646, 0.4686, 0.5054], ["In", 0.4556, 0.1262, 0.3385], ["O", 0.3755, 0.2578, 0.2041], ["O", 0.6456, 0.4338, 0.1615], ["In", 0.871, 0.6303, 0.1202], ["O", 0.7967, 0.6027, 0.3078], ["O", 0.7556, 0.9605, 0.8912], ["O", 0.4744, 0.7647, 0.5959], ["O", 0.55, 0.9951, 0.4596], ["O", 0.7593, 0.1583, 0.5346], ["O", 0.6003, 0.1992, 0.2549], ["In", 0.3598, 0.652, 0.484], ["Hf", 0.9923, 0.9627, 0.1686], ["In", 0.2861, 0.5343, 0.7497], ["O", 0.4927, 0.9009, 0.9886], ["Hf", 0.5833, 0.5922, 0.7216], ["In", 0.5606, 0.3172, 0.7943], ["O", 0.0311, 0.6552, 0.4795], ["Hf", 0.303, 0.2713, 0.8944], ["In", 0.5343, 0.2962, 0.0958], ["In", 0.2274, 0.1602, 0.1535], ["O", 0.8531, 0.2263, 0.2779], ["O", 0.7218, 0.9364, 0.6188], ["O", 0.8954, 0.4444, 0.0741], ["In", 0.0945, 0.4428, 0.074], ["O", 0.9851, 0.2896, 0.5634], ["O", 0.2161, 0.1718, 0.7413], ["O", 0.8517, 0.9952, 0.2912], ["O", 0.3897, 0.3978, 0.9977], ["In", 0.1855, 0.6892, 0.2522], ["In", 0.8284, 0.1412, 0.9], ["O", 0.3478, 0.9993, 0.2022], ["In", 0.8246, 0.478, 0.8985], ["O", 0.1336, 0.3261, 0.9302], ["O", 0.2488, 0.1084, 0.9763], ["O", 0.0284, 0.0477, 0.4757], ["In", 0.3542, 0.8732, 0.6827], ["Hf", 0.1233, 0.014, 0.8552], ["O", 0.4739, 0.1966, 0.9229], ["Hf", 0.5355, 0.4051, 0.4989], ["In", 0.576, 0.7347, 0.9716], ["In", 0.4631, 0.8531, 0.2352], ["In", 0.8532, 0.9993, 0.4879], ["O", 0.8958, 0.0835, 0.0734], ["In", 0.0195, 0.23, 0.3717], ["O", 0.3696, 0.3598, 0.7524], ["O", 0.6971, 0.3969, 0.4309], ["In", 0.8024, 0.4028, 0.2709], ["In", 0.3034, 0.2296, 0.578], ["Hf", 0.6216, 0.8266, 0.5127], ["O", 0.6956, 0.6945, 0.1097], ["In", 0.8337, 0.816, 0.8045], ["O", 0.1432, 0.3196, 0.209], ["O", 0.9011, 0.6541, 0.9165], ["O", 0.4065, 0.3046, 0.4234], ["O", 0.1428, 0.44, 0.6709], ["O", 0.2631, 0.5235, 0.179], ["O", 0.0561, 0.6226, 0.1271], ["O", 0.1816, 0.3154, 0.4471], ["O", 0.2196, 0.5429, 0.411], ["O", 0.2673, 0.9061, 0.8372], ["O", 0.4444, 0.5296, 0.607], ["O", 0.1877, 0.5711, 0.9113], ["O", 0.4612, 0.52, 0.3653], ["O", 0.0959, 0.8533, 0.2894], ["O", 0.4421, 0.6296, 0.8487], ["In", 0.579, 0.0361, 0.8944], ["O", 0.6852, 0.182, 0.0267], ["O", 0.9008, 0.8159, 0.1318], ["In", 0.0491, 0.2882, 0.746], ["In", 0.805, 0.3357, 0.5873], ["O", 0.4681, 0.6862, 0.1262], ["O", 0.195, 0.9039, 0.5791], ["O", 0.898, 0.7627, 0.6382], ["O", 0.8694, 0.3265, 0.8038], ["O", 0.1045, 0.0847, 0.2654], ["O", 0.0367, 0.8469, 0.8159], ["O", 0.6726, 0.1653, 0.7754], ["O", 0.6422, 0.4218, 0.6559], ["O", 0.3068, 0.0849, 0.4474], ["O", 0.8924, 0.5037, 0.5865], ["Hf", 0.7441, 0.1105, 0.1889], ["In", 0.7494, 0.8288, 0.2455], ["O", 0.6399, 0.4812, 0.8708], ["O", 0.2508, 0.6888, 0.6511], ["O", 0.6792, 0.6567, 0.573], ["O", 0.2468, 0.7545, 0.0682], ["In", 0.346, 0.5837, 0.0204], ["O", 0.9737, 0.422, 0.3571], ["In", 0.5903, 0.59, 0.2435], ["Hf", 0.1753, 0.9656, 0.4095], ["In", 0.0807, 0.7645, 0.634], ["Hf", 0.2873, 0.3978, 0.3135], ["O", 0.6675, 0.7255, 0.8121], ["O", 0.5823, 0.7574, 0.3437], ["O", 0.1015, 0.9436, 0.0218], ["O", 0.4925, 0.9961, 0.7227], ["Hf", 0.8487, 0.6487, 0.4918], ["O", 0.7945, 0.8206, 0.4294], ["O", 0.5042, 0.2372, 0.6032], ["In", 0.3113, 0.9219, 0.0223], ["In", 0.0866, 0.7266, 0.9602], ["O", 0.3191, 0.7868, 0.356]]}, "structure_after_r2scan": {"lattice_angstrom": [[11.326, -0.091, -0.083], [-0.091, 11.259, -0.074], [-0.083, -0.074, 10.898]], "sites_fractional": [["Hf", 0.6086, 0.0858, 0.61], ["O", 0.6274, 0.9553, 0.1983], ["O", 0.986, 0.1104, 0.8066], ["Hf", 0.0646, 0.4707, 0.5049], ["In", 0.4477, 0.1266, 0.3383], ["O", 0.3695, 0.2561, 0.1986], ["O", 0.6452, 0.4317, 0.1579], ["In", 0.8712, 0.6333, 0.1155], ["O", 0.8005, 0.6026, 0.3046], ["O", 0.7537, 0.9598, 0.8934], ["O", 0.4792, 0.7597, 0.6024], ["O", 0.5464, 0.9855, 0.457], ["O", 0.7593, 0.1548, 0.5349], ["O", 0.5942, 0.1954, 0.2574], ["In", 0.3642, 0.6481, 0.4823], ["Hf", 0.9905, 0.9655, 0.1692], ["In", 0.2889, 0.5319, 0.7465], ["O", 0.4901, 0.9038, 0.9858], ["Hf", 0.5847, 0.5913, 0.7221], ["In", 0.5636, 0.3164, 0.7912], ["O", 0.0316, 0.6542, 0.4775], ["Hf", 0.3047, 0.2732, 0.8953], ["In", 0.5316, 0.2946, 0.0978], ["In", 0.2187, 0.1574, 0.1494], ["O", 0.8476, 0.2286, 0.2835], ["O", 0.7218, 0.9363, 0.6232], ["O", 0.8941, 0.4454, 0.0721], ["In", 0.0919, 0.4443, 0.0736], ["O", 0.9828, 0.2913, 0.5605], ["O", 0.2122, 0.1698, 0.7408], ["O", 0.8518, 0.9961, 0.2951], ["O", 0.3901, 0.4037, 0.9952], ["In", 0.1821, 0.6926, 0.2555], ["In", 0.8287, 0.1381, 0.9001], ["O", 0.3497, 0.9987, 0.208], ["In", 0.8239, 0.4767, 0.8916], ["O", 0.1361, 0.3242, 0.9313], ["O", 0.26, 0.1098, 0.9716], ["O", 0.0283, 0.0458, 0.4874], ["In", 0.3585, 0.8689, 0.6862], ["Hf", 0.1281, 0.0166, 0.8503], ["O", 0.4759, 0.2036, 0.9219], ["Hf", 0.5387, 0.4027, 0.4919], ["In", 0.5737, 0.742, 0.9707], ["In", 0.465, 0.8546, 0.2455], ["In", 0.8548, 0.9969, 0.4947], ["O", 0.892, 0.0859, 0.0786], ["In", 0.0166, 0.232, 0.3712], ["O", 0.3666, 0.3528, 0.7427], ["O", 0.6988, 0.3974, 0.4255], ["In", 0.8056, 0.4055, 0.2649], ["In", 0.3033, 0.2357, 0.5805], ["Hf", 0.6236, 0.8218, 0.5165], ["O", 0.6964, 0.6936, 0.1056], ["In", 0.8335, 0.8184, 0.8058], ["O", 0.1417, 0.318, 0.2045], ["O", 0.9018, 0.6509, 0.9106], ["O", 0.4011, 0.3064, 0.4225], ["O", 0.1398, 0.4397, 0.6741], ["O", 0.2569, 0.5253, 0.1778], ["O", 0.0537, 0.6246, 0.1263], ["O", 0.1802, 0.3173, 0.4471], ["O", 0.2197, 0.542, 0.4128], ["O", 0.2647, 0.902, 0.8386], ["O", 0.4472, 0.5251, 0.6043], ["O", 0.1885, 0.5705, 0.9087], ["O", 0.4624, 0.5162, 0.3579], ["O", 0.0969, 0.8573, 0.2925], ["O", 0.4433, 0.6291, 0.8478], ["In", 0.5802, 0.0404, 0.9002], ["O", 0.6832, 0.1758, 0.0289], ["O", 0.9012, 0.818, 0.1279], ["In", 0.0485, 0.2858, 0.7471], ["In", 0.8046, 0.3341, 0.5847], ["O", 0.4683, 0.6904, 0.1257], ["O", 0.1958, 0.904, 0.5871], ["O", 0.902, 0.7667, 0.6373], ["O", 0.8693, 0.3241, 0.7999], ["O", 0.1025, 0.0887, 0.2724], ["O", 0.0368, 0.8478, 0.8213], ["O", 0.673, 0.1648, 0.7765], ["O", 0.6439, 0.4226, 0.6536], ["O", 0.3063, 0.0868, 0.455], ["O", 0.8927, 0.5036, 0.5854], ["Hf", 0.7403, 0.1093, 0.1952], ["In", 0.75, 0.8286, 0.2435], ["O", 0.6408, 0.4822, 0.8725], ["O", 0.253, 0.6871, 0.6505], ["O", 0.6822, 0.6541, 0.5727], ["O", 0.2426, 0.7585, 0.0699], ["In", 0.3448, 0.5867, 0.022], ["O", 0.9773, 0.423, 0.3502], ["In", 0.5913, 0.5888, 0.2376], ["Hf", 0.1711, 0.9713, 0.4183], ["In", 0.0844, 0.7622, 0.6366], ["Hf", 0.2835, 0.3968, 0.3105], ["O", 0.6687, 0.7267, 0.8121], ["O", 0.5847, 0.7518, 0.3445], ["O", 0.1052, 0.9647, 0.0275], ["O", 0.4923, 0.9977, 0.7235], ["Hf", 0.8491, 0.6484, 0.4919], ["O", 0.7939, 0.8189, 0.4307], ["O", 0.5131, 0.236, 0.595], ["In", 0.3124, 0.9231, 0.0253], ["In", 0.0884, 0.7215, 0.9559], ["O", 0.3223, 0.7835, 0.3579]]}, "run_times": ["r²SCAN and HSE06 on the channel's crystal in our DFT code (8 atoms): 8 s on 16 vCPUs (Intel Xeon).", "melt, quench and vibrations of the glass with PET-MAD, 6 runs (106 atoms): 1,119 to 2,034 s each on 4 vCPUs (AMD EPYC, Intel Xeon).", "r²SCAN relaxation of the glass in our DFT code, 6 runs (106 atoms): 276 to 663 s each on 16 vCPUs (AMD EPYC, Intel Xeon).", "levels of the glass in our DFT code, once with HSE06 and twice with dielectric-dependent PBE0, 6 runs (106 atoms): 383 to 657 s each on 16 vCPUs (AMD EPYC, Intel Xeon).", "melt and quench of the insulator on the channel with PET-MAD, 10 runs (286 atoms): 1,077 to 3,033 s each on 16 vCPUs (AMD EPYC).", "r²SCAN relaxation of the stack in our DFT code, 10 runs (382 atoms): 238 to 387 s each on 16 vCPUs (AMD EPYC, Intel Xeon)."]}